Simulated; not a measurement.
{"reaction": "[Cu(C₇H₃NO₄)(H₂O)₂] + e⁻ ⇌ [Cu(C₇H₃NO₄)(H₂O)₂]⁻", "what": "Reduction of Cu(II) with 1 × dipicolinate, at a net charge of 0, to Cu(I), with no proton", "ligand": {"name": "dipicolinate", "as_a_neutral_molecule": "C₇H₅NO₄", "SMILES_without_its_movable_protons,_and_with_its_donors_numbered": "[n:1]1c(C([O-:4])=[O:5])cccc1C([O-:2])=[O:3]"}, "about": "An equilibrium in water at 25 °C and infinite dilution, of the sort that decides what wet etches, cleans and polishes dissolve and keep in solution. A complex here has one central atom, and is given in its lowest form found, with whatever number of bound waters that has. Ions and ligands are crossed to fill series, so many of these species would really precipitate, polymerise or react further, or form too slowly to be seen, and none of that is considered.", "series": ["Reduction of M(II) with 1 × dipicolinate, at a net charge of 0, to M(I), with no proton", "Reduction of Cu(II) with 1 × L, at a net charge of 0, to Cu(I), with no proton", "Reduction of Cu(II) with n × dipicolinate, at a net charge of +2 − 2n, to Cu(I), with no proton", "Reduction of Cu(II) with 1 × dipicolinate, at a net charge of q, to Cu(I), with no proton"], "method": {"solvent": "There are two models of the water, both inside a continuum. The fuller one gives each solute 12 explicit outer waters, beyond any that are bound to its centre. The other has no outer waters. The continuum has no hydrogen bonds, and hydrates small or highly charged ions too weakly, so without outer waters a reaction that neutralises charge is often too favourable by many powers of ten.", "structures": "The learned potential OrbMol-v2, with a cheap continuum and corrections from DFT, searched the number of bound waters, the donors, the protons' places, the shape and the conformation. The lowest forms were then relaxed in B3LYP-D4 by PySCF, in C-PCM water with SMD's radii, with def2-SVP on H to F, def2-TZVP on heavier atoms (less the main groups' f functions), and diffuse functions on N, chalcogens and halogens. They were ranked by their free energy in ωB97M-V, the main method, less 8 kJ/mol for each bound water, which is our estimate of its gain from outer waters. The lowest was given outer waters, as were any close second and any likely form with one or two more bound waters, which may last only among outer ones. The lowest of those was then taken, by that method and the potential's vibrations, or by DFT's own where those were in doubt. It's used in every method. The model with no outer waters uses the form from which that cluster was begun, which needn't be its own lowest. Except under its clusters, a species is described below as it is with no outer waters.", "outer_waters": "The learned potential searched about 250 arrangements of the outer waters on that form, and B3LYP-D4 relaxed the whole of the likeliest cluster in which the solute keeps its protons and ligands. Its vibrations are from one-sided differences of DFT's forces, less the potential's estimate of their anharmonic error. A solute X has the chemical potential of X(H₂O)₁₂, less that of (H₂O)₁₂ at a twelfth of the liquid's concentration. One minimum so stands for the liquid's many arrangements. Bound waters may come off as it relaxes, which leaves more than 12 outer ones, and those further ones are subtracted at water's own chemical potential. The solute's conformation isn't searched again among the waters, so it may keep an inner hydrogen bond that they would really open. A free ligand, or an ion with only water's ligands, usually has the mean of two or three independent searches. Any CCSD(T) value with outer waters is ωB97M-V's, plus what CCSD(T) changes in the reaction without them, in which each proton is for this counted as H₃O⁺ less H₂O. There is none if a species has another form among the waters.", "free_energies": "All methods share the terms for nuclear motion: a rigid rotor with B3LYP-D4's unscaled harmonic vibrations, from differences of its forces, with Grimme's free-rotor entropy for modes under about 100 cm⁻¹. Small imaginary wavenumbers, which waters' nearly free turns often give, count as real. The terms include the spin's multiplicity and the symmetry number, which for a complex and its clusters is that of its donors on the nearest ideal polyhedron, halved if it's chiral and its ligand isn't. A linear complex has the whole molecule's, if that is larger. Other forms, conformers and orbital degeneracy aren't counted. Solutes are at 1 mol/L, and water is the pure liquid.", "energies": "Final energies are single points by PySCF, in the def2-TZVPD basis with density fitting, in SMD's continuum of water at 25 °C, with SMD18's radii for Br and I and at least 2 Å for each metal. Elements past Kr have def2's scalar-relativistic core potentials, and there is no other relativity, no spin–orbit coupling and no counterpoise correction. The second continuum is C-PCM, with 1.2 times the van der Waals radii (1.32 Å for H, and at least 2.4 Å for metals) and no surface tensions. The values in a vacuum are on the same structures. There most ions with two or more negative charges don't bind their last electrons, which only the basis holds in. Open shells are unrestricted. Several fillings of the centre's open shell were tried where its levels lie close.", "water": "With outer waters, a water molecule's chemical potential is the step from (H₂O)₁₂ to (H₂O)₁₃, by the means of about 16 searches of each. Without them, it's that of one molecule in the continuum, at 55.34 mol/L.", "protons": "With outer waters, the proton's chemical potential is calculated, as the step from (H₂O)₁₂ to H⁺(H₂O)₁₂. Without them it isn't calculated: its hydration free energy is −1112.5 kJ/mol, which Tissandier and colleagues derived from measurements (as given by Kelly, Cramer and Truhlar, J. Phys. Chem. B 111, 408).", "electrons": "The electron is at the standard hydrogen electrode, with H₂ gas at 1 bar calculated in the same method.", "properties": "Charges, spins and Wiberg's bond orders are of ωB97M-V's orbitals in SMD, in intrinsic atomic orbitals that are built on the free atoms' Hartree–Fock orbitals. The frontier levels are that calculation's too, where the lowest empty one is often a diffuse state, and the dipole is about the centre of mass.", "tests": "Of 464 species that were searched again with twice the starts, 13 came out over 14 kJ/mol lower with outer waters, which is 2.5 powers of ten in a constant, and 13 as much higher. The largest fall was 25 kJ/mol. Of 925 searches of outer waters on ions that had several, 1 ended over 25 kJ/mol above their middle one, or the lower of two. Such a stray is left out, but wouldn't be noticed in a complex with a ligand, which nearly always has only one. In 189 reactions with no outer waters, ωB97M-V/def2-QZVPPD was 2.9 kJ/mol from the main method on average (4.2% of their free energies' mean size). In 189 reactions with no outer waters, ωB97M-V by Psi4 was 0.9 kJ/mol from the main method on average (1.3% of their free energies' mean size).", "runs": "The runs below include those on rival forms, whose warnings needn't apply to the forms that are used."}, "results": [{"model": "with 12 outer waters", "equation": "[Cu(C₇H₃NO₄)(H₂O)₂] + e⁻ ⇌ [Cu(C₇H₃NO₄)(H₂O)₂]⁻", "known_error": "Against 76 potentials that were measured, or follow from measured constants, ωB97M-V's values with 12 outer waters were 0.20 V off on average (34% of their mean size), with a mean error of +0.12. The other methods' average misses were: PBE0-D3(BJ) 0.19, r²SCAN-D4 0.31, CCSD(T) 0.08 (on 12). Between like-charged cases that differ only in the ion or the ligand, the 104 changes were off by 35% of their measured mean size, and 96% of the 83 of 0.2 V or more had the right sign. Within one oxidation state, the 46 changes were off by 14% of their measured mean size, and 100% of the 35 of 0.2 V or more had the right sign. The check of ωB97M-V, whose marks were 0.3 V, 50% and 85%, was passed. For the 5 with this case's charges, the mean error was +0.05, with a standard deviation of 0.33. For the 12 with this ion, the mean error was −0.09, with a standard deviation of 0.09. Too few have this ligand to give an error for those.", "scatter": "Independent searches of one solute's outer waters scatter by about 6 kJ/mol, which here is a standard deviation of about 0.08 in the value.", "standard potential against the hydrogen electrode, in V": {"ωB97M-V": -0.1, "PBE0-D3(BJ)": -0.07, "r²SCAN-D4": -0.22}, "agreement": "The 3 methods agree in sign, and span 0.15, or 150% of ωB97M-V's value. They share the structures and the model of the water, whose errors aren't in that spread."}, {"model": "with no outer waters", "equation": "[Cu(C₇H₃NO₄)(H₂O)₂] + e⁻ ⇌ [Cu(C₇H₃NO₄)(H₂O)]⁻ + H₂O", "known_error": "Against 76 potentials that were measured, or follow from measured constants, ωB97M-V's values with no outer waters were 0.47 V off on average (83% of their mean size), with a mean error of +0.43. The other methods' average misses were: PBE0-D3(BJ) 0.36, r²SCAN-D4 0.27, LC-ωPBE-D3(BJ) 0.44, CCSD(T) 0.29 (on 12). Between like-charged cases that differ only in the ion or the ligand, the 104 changes were off by 29% of their measured mean size, and 99% of the 83 of 0.2 V or more had the right sign. Within one oxidation state, the 46 changes were off by 18% of their measured mean size, and 100% of the 35 of 0.2 V or more had the right sign. The check of ωB97M-V, whose marks were 0.3 V, 50% and 85%, was missed. For the 5 with this case's charges, the mean error was +0.32, with a standard deviation of 0.23. For the 12 with this ion, the mean error was +0.38, with a standard deviation of 0.18. Too few have this ligand to give an error for those.", "standard potential against the hydrogen electrode, in V": {"ωB97M-V": 0.04, "PBE0-D3(BJ)": -0.19, "r²SCAN-D4": -0.41, "LC-ωPBE-D3(BJ)": -0.01}, "agreement": "The 4 methods differ in sign, and span 0.45. They share the structures and the model of the water, whose errors aren't in that spread.", "in_another_continuum": {"ωB97M-V in C-PCM": 0.04}}], "free_energy's_parts_kJ_per_mol, with H₂ as the reductant": {"ωB97M-V energy in a vacuum": 1281.5, "ωB97M-V SMD solvation": -127.3, "the protons' cited hydration": -1112.5, "B3LYP-D4 nuclear motion, with spin and symmetry": -46.0, "total with no outer waters": -4.3, "ωB97M-V change to the model with outer waters": 13.7, "total with 12 outer waters": 9.4}, "species": [{"species": "[Cu(C₇H₃NO₄)(H₂O)₂]", "spin": "doublet", "spins_tried": ["doublet"], "ωB97M-V_⟨S²⟩": 0.752, "coordination_number": 5, "shape": "square pyramidal", "opposite_each_other": ["H₂O and ring N of C₇H₃NO₄", "carboxyl O of C₇H₃NO₄ and carboxyl O of C₇H₃NO₄"], "bonds_to_the_centre": [{"donor": "ring N of C₇H₃NO₄", "B3LYP-D4_lengths_Å": [1.916], "ωB97M-V_bond_orders": [0.27]}, {"donor": "carboxyl O of C₇H₃NO₄", "B3LYP-D4_lengths_Å": [2.033, 2.033], "ωB97M-V_bond_orders": [0.2, 0.2]}, {"donor": "H₂O", "B3LYP-D4_lengths_Å": [2.003, 2.284], "ωB97M-V_bond_orders": [0.16, 0.07]}], "ωB97M-V_charges_e": {"Cu": 1.4, "C₇H₃NO₄": -1.54, "H₂O, on average": 0.07}, "ωB97M-V_spin_on_the_centre": 0.72, "most_positive_proton": {"on": "O", "ωB97M-V_charge_e": 0.445, "B3LYP-D4_bond_length_Å": 0.972}, "ωB97M-V_levels_eV": {"highest filled": -9.963, "lowest empty": -0.577}, "ωB97M-V_dipole_D": 6.31, "ωB97M-V_SMD_solvation_energy_kJ_per_mol": -165.3, "B3LYP-D4_zero_point_energy_kJ_per_mol": 379.3, "symmetry_number": 1, "searched": {"relaxations by the learned potential": 264, "constitutions ranked by DFT": 32, "forms that DFT began to relax": 9}, "other_forms": [{"form": "[Cu(C₇H₃NO₄)(H₂O)₃]", "spin": "doublet", "shape": "octahedral", "donors": {"ring N of C₇H₃NO₄": 1, "carboxyl O of C₇H₃NO₄": 2, "H₂O": 3}, "free_energy_above_it_with_no_outer_waters_kJ_per_mol": {"ωB97M-V": 4.5, "PBE0-D3(BJ)": 8.5, "r²SCAN-D4": 6.8, "LC-ωPBE-D3(BJ)": 10.7}}, {"form": "[Cu(C₇H₃NO₄)(H₂O)]", "spin": "doublet", "shape": "square planar", "donors": {"ring N of C₇H₃NO₄": 1, "carboxyl O of C₇H₃NO₄": 2, "H₂O": 1}, "free_energy_above_it_with_no_outer_waters_kJ_per_mol": {"ωB97M-V": 7.4, "PBE0-D3(BJ)": 4.1, "r²SCAN-D4": 7.7, "LC-ωPBE-D3(BJ)": 2.8}}], "B3LYP-D4_harmonic_wavenumbers_cm⁻¹": "42 45 62 75 97 102 116 135 161 177 189 202 222 269 272 297 328 389 404 428 437 445 480 487 556 596 656 696 698 740 779 816 818 876 926 972 1048 1058 1094 1151 1207 1213 1309 1375 1401 1460 1506 1572 1584 1645 1646 1656 1674 3212 3229 3232 3738 3761 3809 3838", "B3LYP-D4_atoms_Å": "Cu 0.000 0.000 0.000; N 0.666 1.771 0.300; C 1.285 2.016 1.453; C 1.299 0.806 2.373; O 0.707 -0.234 1.891; O 1.841 0.868 3.481; C 1.816 3.283 1.693; C 1.668 4.257 0.697; C 1.001 3.961 -0.499; C 0.498 2.671 -0.665; C -0.271 2.112 -1.852; O -0.632 0.881 -1.719; O -0.508 2.822 -2.834; H 2.326 3.499 2.632; H 2.073 5.258 0.856; H 0.871 4.710 -1.281; O 1.819 -0.979 -0.975; O -1.160 -1.631 -0.070; H 2.161 -1.729 -0.463; H -1.332 -1.967 -0.967; H -0.822 -2.389 0.435; H 1.632 -1.345 -1.854", "forms_compared_with_outer_waters": {"about": "Each is from its own search, and as DFT left it. Their free energies are by ωB97M-V and the learned potential's vibrations, and are unsure by about 10 kJ/mol. ", "forms": [{"form": "[Cu(C₇H₃NO₄)(H₂O)₂]", "spin": "doublet", "shape": "square pyramidal", "donors": {"ring N of C₇H₃NO₄": 1, "carboxyl O of C₇H₃NO₄": 2, "H₂O": 2}, "free_energy_kJ_per_mol": 0}, {"form": "[Cu(C₇H₃NO₄)(H₂O)₃]", "spin": "doublet", "shape": "octahedral", "donors": {"ring N of C₇H₃NO₄": 1, "carboxyl O of C₇H₃NO₄": 2, "H₂O": 3}, "free_energy_kJ_per_mol": 1}]}, "its_clusters_with_outer_waters": [{"hydrogen_bonds_given_to_the_outer_waters": 4, "hydrogen_bonds_taken_from_them": 5, "ωB97M-V_charge_on_them_e": 0.01, "B3LYP-D4_bonds_to_the_centre_Å": {"ring N of C₇H₃NO₄": [1.929], "carboxyl O of C₇H₃NO₄": [2.051, 2.054], "H₂O": [1.955, 2.253]}, "ωB97M-V_chemical_potential_less_that_with_no_outer_waters_kJ_per_mol": -21.7}], "the_first_cluster's_B3LYP-D4_atoms_Å": "Cu 0.000 0.000 0.000; N 0.727 1.769 0.250; C 1.357 2.029 1.394; C 1.328 0.854 2.353; O 0.601 -0.130 1.957; O 1.979 0.878 3.407; C 1.954 3.273 1.593; C 1.857 4.219 0.565; C 1.190 3.910 -0.627; C 0.628 2.641 -0.751; C -0.107 2.072 -1.948; O -0.556 0.877 -1.773; O -0.228 2.734 -2.986; H 2.475 3.492 2.525; H 2.309 5.205 0.693; H 1.110 4.631 -1.441; O 1.914 -0.900 -0.776; O -1.090 -1.623 0.014; H 2.309 -1.489 -0.092; H -1.459 -1.925 -0.864; H -0.553 -2.396 0.352; H 1.785 -1.463 -1.586; O 2.644 -1.846 3.808; H 1.732 -2.216 3.820; H 2.487 -0.875 3.768; O 1.512 -2.380 -3.011; H 1.062 -3.188 -2.682; H 0.798 -1.860 -3.445; O -0.021 -4.453 -1.875; H -0.158 -5.326 -2.274; H -0.838 -3.928 -2.070; O -0.631 -0.830 -3.870; H -0.605 -0.205 -3.104; H -0.783 -0.224 -4.627; O -1.982 -2.613 -2.303; H -2.956 -2.716 -2.424; H -1.659 -2.017 -3.018; O -0.936 1.496 -5.399; H -1.847 1.741 -5.621; H -0.748 1.959 -4.549; O -0.059 -2.426 3.356; H -0.086 -3.073 2.629; H 0.082 -1.570 2.890; O 2.894 -2.587 1.160; H 3.724 -3.062 1.005; H 2.908 -2.308 2.110; O 0.386 -3.732 0.762; H 1.316 -3.416 0.842; H 0.317 -4.154 -0.125; O 4.164 -2.580 5.998; H 3.594 -2.311 5.239; H 3.590 -2.505 6.775; O 3.591 1.220 -1.293; H 3.009 0.441 -1.118; H 4.392 0.844 -1.685; O -4.699 -2.957 -2.537; H -4.944 -3.527 -3.283; H -5.180 -2.129 -2.698"}, {"species": "[Cu(C₇H₃NO₄)(H₂O)]⁻", "spin": "singlet", "coordination_number": 3, "shape": "distorted T-shaped", "opposite_each_other": ["H₂O and carboxyl O of C₇H₃NO₄"], "bonds_to_the_centre": [{"donor": "carboxyl O of C₇H₃NO₄", "B3LYP-D4_lengths_Å": [1.961], "ωB97M-V_bond_orders": [0.19]}, {"donor": "ring N of C₇H₃NO₄", "B3LYP-D4_lengths_Å": [2.201], "ωB97M-V_bond_orders": [0.09]}, {"donor": "H₂O", "B3LYP-D4_lengths_Å": [1.964], "ωB97M-V_bond_orders": [0.18]}], "ωB97M-V_charges_e": {"Cu": 0.73, "C₇H₃NO₄": -1.74, "H₂O": 0.01}, "most_positive_proton": {"on": "O", "ωB97M-V_charge_e": 0.428, "B3LYP-D4_bond_length_Å": 0.97}, "ωB97M-V_levels_eV": {"highest filled": -8.206, "lowest empty": 0.431}, "ωB97M-V_dipole_D": 1.7, "ωB97M-V_SMD_solvation_energy_kJ_per_mol": -261.7, "B3LYP-D4_zero_point_energy_kJ_per_mol": 313.5, "symmetry_number": 1, "searched": {"relaxations by the learned potential": 264, "constitutions ranked by DFT": 22, "forms that DFT began to relax": 9}, "other_forms": [{"form": "[Cu(C₇H₃NO₄)(H₂O)]⁻", "spin": "singlet", "shape": "square planar", "donors": {"ring N of C₇H₃NO₄": 1, "carboxyl O of C₇H₃NO₄": 2, "H₂O": 1}, "free_energy_above_it_with_no_outer_waters_kJ_per_mol": {"ωB97M-V": -2.3, "PBE0-D3(BJ)": -2.4, "r²SCAN-D4": -3.9, "LC-ωPBE-D3(BJ)": -2.1}}], "B3LYP-D4_harmonic_wavenumbers_cm⁻¹": "24 38 62 73 135 151 156 162 239 252 303 364 378 407 426 440 468 536 583 597 667 718 735 774 824 828 867 878 919 969 1027 1044 1095 1152 1199 1209 1329 1391 1410 1447 1482 1552 1611 1616 1633 1648 3127 3203 3233 3234 3796", "B3LYP-D4_atoms_Å": "Cu 0.000 0.000 0.000; N 1.600 1.308 -0.758; C 2.327 0.578 -1.620; C 1.934 -0.886 -1.799; O 0.905 -1.297 -1.160; O 2.623 -1.600 -2.550; C 3.399 1.119 -2.334; C 3.704 2.468 -2.156; C 2.929 3.226 -1.281; C 1.881 2.607 -0.584; C 1.045 3.434 0.398; O 0.487 2.838 1.366; O 0.997 4.668 0.188; H 3.972 0.490 -3.014; H 4.535 2.925 -2.697; H 3.129 4.285 -1.123; O -1.230 0.890 1.246; H -0.656 1.693 1.426; H -1.368 0.442 2.095", "forms_compared_with_outer_waters": {"about": "Each is from its own search, and as DFT left it. Their free energies are by ωB97M-V and the learned potential's vibrations, and are unsure by about 10 kJ/mol. ", "forms": [{"form": "[Cu(C₇H₃NO₄)(H₂O)₂]⁻", "spin": "singlet", "shape": "tetrahedral", "donors": {"ring N of C₇H₃NO₄": 1, "carboxyl O of C₇H₃NO₄": 1, "H₂O": 2}, "free_energy_kJ_per_mol": 0}, {"form": "[Cu(C₇H₃NO₄)(H₂O)]⁻", "spin": "singlet", "shape": "square planar", "donors": {"ring N of C₇H₃NO₄": 1, "carboxyl O of C₇H₃NO₄": 2, "H₂O": 1}, "free_energy_kJ_per_mol": 16}]}, "its_clusters_with_outer_waters": [{"its_form_in_this_cluster": {"form": "[Cu(C₇H₃NO₄)(H₂O)₂]⁻", "spin": "singlet", "shape": "tetrahedral", "donors": {"ring N of C₇H₃NO₄": 1, "carboxyl O of C₇H₃NO₄": 1, "H₂O": 2}}, "hydrogen_bonds_given_to_the_outer_waters": 3, "hydrogen_bonds_taken_from_them": 9, "ωB97M-V_charge_on_them_e": -0.29, "B3LYP-D4_bonds_to_the_centre_Å": {"ring N of C₇H₃NO₄": [1.993], "carboxyl O of C₇H₃NO₄": [2.232], "H₂O": [2.053, 2.233]}, "ωB97M-V_chemical_potential_less_that_with_no_outer_waters_kJ_per_mol": -24.1}], "the_first_cluster's_B3LYP-D4_atoms_Å": "Cu 0.000 0.000 0.000; N 0.731 0.538 -1.775; C 1.500 -0.367 -2.414; C 1.678 -1.706 -1.723; O 1.186 -1.807 -0.553; O 2.272 -2.622 -2.333; C 2.097 -0.088 -3.642; C 1.903 1.172 -4.215; C 1.117 2.108 -3.546; C 0.540 1.746 -2.326; C -0.333 2.694 -1.526; O -1.579 2.550 -1.625; O 0.262 3.535 -0.799; H 2.706 -0.847 -4.132; H 2.363 1.419 -5.174; H 0.943 3.104 -3.956; O -1.819 -0.253 0.917; H -2.254 0.642 0.964; H -1.704 -0.579 1.851; O -0.824 -3.659 -0.241; H -1.626 -3.184 -0.550; H -0.107 -2.992 -0.351; O -2.849 -1.864 -0.991; H -2.586 -1.291 -0.227; H -3.781 -2.084 -0.842; O 1.039 0.894 1.762; H 0.530 1.717 1.966; H 0.971 0.336 2.551; O 2.349 -3.011 1.649; H 2.593 -3.920 1.358; H 2.010 -2.582 0.831; O -1.302 -1.236 3.354; H -2.066 -1.445 3.912; H -0.920 -2.118 3.089; O -2.801 2.256 0.857; H -2.494 2.440 -0.060; H -2.104 2.678 1.403; O -0.236 -3.562 2.494; H -0.600 -3.667 1.585; H 0.717 -3.366 2.321; O 2.852 -5.576 0.670; H 2.275 -5.477 -0.131; H 2.413 -6.249 1.213; O 2.765 2.579 0.144; H 1.958 2.978 -0.247; H 2.404 1.897 0.740; O -0.378 3.234 1.862; H -0.150 3.501 0.939; H -0.136 3.984 2.425; O 1.304 -5.097 -1.540; H 0.440 -4.816 -1.178; H 1.711 -4.246 -1.834; O -2.607 0.264 -2.919; H -2.677 -0.455 -2.258; H -2.230 1.031 -2.435"}], "run_times": ["a search by a learned potential (OrbMol-v2, with a cheap continuum), with single points and forces by B3LYP-D4 in C-PCM water in PySCF, 2 runs (25 to 31 atoms): 794 to 1,539 s each on 16 vCPUs (AMD EPYC, Intel Xeon).", "relaxation of the likeliest forms by B3LYP-D4 in C-PCM water, in PySCF, 2 runs (25 to 28 atoms): 394 to 944 s each on 16 vCPUs (AMD EPYC).", "a search by a learned potential (OrbMol-v2, with a cheap continuum), with single points by B3LYP-D4 in C-PCM water in PySCF (3 atoms): 18 s on 8 vCPUs (AMD EPYC).", "relaxation of the likeliest forms by B3LYP-D4 in C-PCM water, in PySCF (3 atoms): 17 s on 4 vCPUs (AMD EPYC).", "vibrations by B3LYP-D4 in C-PCM water, in PySCF, 2 runs (2 to 3 atoms): 5 to 7 s each on 4 vCPUs (AMD EPYC).", "def2-TZVPD single points in PySCF, in four functionals in SMD water, and in ωB97M-V also in C-PCM and a vacuum, 6 runs (2 to 19 atoms): 5 to 1,149 s each on 4 vCPUs (AMD EPYC).", "def2-TZVPD single points in PySCF, in four functionals in SMD water, and in ωB97M-V also in C-PCM and a vacuum, 3 runs (22 to 28 atoms): 1,070 to 1,718 s each on 8 vCPUs (AMD EPYC).", "vibrations by B3LYP-D4 in C-PCM water, in PySCF, 5 runs (19 to 25 atoms): 502 to 1,469 s each on 16 vCPUs (AMD EPYC).", "a search of outer waters by a learned potential (OrbMol-v2, with a cheap continuum), 4 runs (55 to 61 atoms): 888 to 1,605 s each on 32 vCPUs (AMD EPYC, Intel Xeon).", "relaxation with outer waters by B3LYP-D4 in C-PCM water, in PySCF, 2 runs (58 to 61 atoms): 1,179 to 2,152 s each on 32 vCPUs (AMD EPYC).", "def2-TZVPD single points in PySCF, in three functionals in SMD water, 4 runs (55 to 61 atoms): 1,345 to 1,654 s each on 32 vCPUs (AMD EPYC, Intel Xeon).", "vibrations with outer waters by B3LYP-D4 in C-PCM water, in PySCF, 8 runs (55 to 58 atoms): 1,907 to 2,369 s each on 32 vCPUs (AMD EPYC).", "relaxation of the likeliest forms by B3LYP-D4 in C-PCM water, in PySCF (25 atoms): 1,315 s on 8 vCPUs (Intel Xeon).", "relaxation with outer waters by B3LYP-D4 in C-PCM water, in PySCF, 2 runs (55 atoms): 1,255 to 2,522 s each on 16 vCPUs (AMD EPYC).", "relaxation by B3LYP-D4 in C-PCM water, in PySCF (2 atoms): 17 s on 4 vCPUs (AMD EPYC)."]}